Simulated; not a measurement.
{"property": "energy of a planar fault", "host": "SiC", "host_structure": "4H", "fault": "stacking fault (3,2) on (0 0 0 1)", "series": ["The stacking fault (3,2) on (0 0 0 1) in 4H crystals", "Planar faults in 4H-SiC"], "definition": "The energy is the excess over the perfect crystal, for each unit of the fault's area. The fault's numbers are Zhdanov's, counted towards the Si face. A negative energy means that the faulted crystal lies below the perfect one.", "method": "r²SCAN, with plane waves and PAW, in a periodic cell of 42 atoms with no vacuum, and one fault in its 53 Å. The stacking defines the structure, so none was searched for. The atoms and the cell relaxed along the normal, keeping the threefold symmetry. The plane waves faded out smoothly about a cutoff of 390 eV, with Gaussian smearing of 0.01 eV, and energies are taken to zero width. It was relaxed on 9×9×1 k-points, and its energy is on 15×15×1. The DFT code's search for lower electronic states ran on each final structure, and included magnetic ones. HSE06, PBEsol and LDA repeated it as single points on r²SCAN's structures, at 390, 390 and 390 eV. The structures were scaled by 1.000 for PBEsol and 0.994 for LDA, which brings the pure host to that functional's own volume. HSE06 took the coarser mesh, and its energies add r²SCAN's change from that to the finer one. TASK gave band edges alone. There is no spin–orbit coupling, and no vibration or temperature. Neighbours are listed out to 2.30 Å, or to 1.22 times the nearest one's distance if that is more.", "known_errors": "Against measured intrinsic, I2 and single Shockley faults in 20 semiconductors, the median error was 10% (6 mJ/m²) in r²SCAN, 11% in HSE06, 18% in PBEsol and 29% in LDA. r²SCAN missed by a factor of 1.7 to 4.6 in ZnO, where it was low, and in GaN, InN, BeO, ZnS and ZnSe, where it was high. Other stackings' energies weren't checked. Cells half as long again moved 14 faults' energies by 1.2 mJ/m² (0.5%) on average, and at most by 9 (2.5%).", "fault_energy_mJ_per_m2": {"r2SCAN": -1.8, "HSE06": 0.9, "PBEsol": 2.6, "LDA": 2.3}, "agreement": "A method is within 2 of zero, so the sign is unsure. They span 4.4, or 232% of their mean size.", "band_edges": {"about": "These are one-electron levels of the repeated cell, with no exciton. Each shift is from the perfect crystal's edge, aligned by the atoms' potentials midway between faults, and a narrowing over the gap means that the bands overlap. r²SCAN looked for the edges at the crystal's valleys and along lines of the plane's zone, and the other functionals took its best k-points, which are in the cell's first two reciprocal vectors. A share is a level's within 6 Å of a fault's middle, where 24% of the atoms lie. A level that the fault binds weakly or repels depends on the faults' spacing, and on the field that their steps of potential leave between them. A shift away from the gap comes from the repetition, and a lone fault has none. Against 12 measured falls of an exciton's energy at stacking faults, HSE06's narrowing had a median error of 23% (0.03 eV). It was within 15% for six of seven faults in 4H-SiC and 78% too large for the (4,1) fault, and 31 to 52% too small in GaN, ZnO and GaAs. Other boundaries' levels weren't checked. Cells half as long again moved five narrowings by 0.02 eV (14%) on average, and more than doubled 3C-SiC's, which is polar.", "HSE06": {"perfect_gap_eV": 3.139, "narrowing_eV": 0.208, "last_filled_level": {"shift_eV": 0.004, "share_near_a_fault": 0.2, "k_in_the_plane": [0.0, 0.0]}, "first_empty_level": {"shift_eV": -0.204, "share_near_a_fault": 0.89, "k_in_the_plane": [0.5, 0.0]}}, "r2SCAN": {"perfect_gap_eV": 2.607, "narrowing_eV": 0.195, "last_filled_level": {"shift_eV": 0.004, "share_near_a_fault": 0.2, "k_in_the_plane": [0.0, 0.0]}, "first_empty_level": {"shift_eV": -0.19, "share_near_a_fault": 0.88, "k_in_the_plane": [0.5, 0.0]}}, "TASK": {"perfect_gap_eV": 2.961, "narrowing_eV": 0.211, "last_filled_level": {"shift_eV": 0.006, "share_near_a_fault": 0.21, "k_in_the_plane": [0.0, 0.0]}, "first_empty_level": {"shift_eV": -0.205, "share_near_a_fault": 0.88, "k_in_the_plane": [0.5, 0.0]}}, "agreement_on_the_narrowing": "The methods agree on the sign. They span 0.016, or 8% of their mean size."}, "rise_in_an_electron's_potential_energy_across_the_fault_towards_the_cation_face_eV": {"r2SCAN": -0.063, "HSE06": -0.064, "PBEsol": -0.062, "LDA": -0.062}, "at_the_fault_r2SCAN": {"energy_for_each_cell_of_the_plane_meV": -0.9, "area_of_that_cell_ang2": 8.2, "on_the_coarser_mesh_mJ_per_m2": -1.8, "expansion_along_the_normal_ang": -0.004, "layers_by_cubic_or_hexagonal_stacking": "chchchchchcchchchchch", "nearest_inequivalent_atoms": [{"element": "C", "height_ang": -5.36, "stacking": "cubic", "neighbours_ang": "4 Si at 1.886", "bader_charge_e": -2.89}, {"element": "Si", "height_ang": -4.72, "stacking": "hexagonal", "neighbours_ang": "3 C at 1.886, 1 C at 1.895", "bader_charge_e": 2.88}, {"element": "C", "height_ang": -2.83, "stacking": "hexagonal", "neighbours_ang": "3 Si at 1.883, 1 Si at 1.895", "bader_charge_e": -2.89}, {"element": "Si", "height_ang": -2.21, "stacking": "cubic", "neighbours_ang": "3 C at 1.883, 1 C at 1.889", "bader_charge_e": 2.9}, {"element": "C", "height_ang": -0.32, "stacking": "cubic", "neighbours_ang": "3 Si at 1.884, 1 Si at 1.889", "bader_charge_e": -2.89}, {"element": "Si", "height_ang": 0.31, "stacking": "cubic", "neighbours_ang": "3 C at 1.884, 1 C at 1.889", "bader_charge_e": 2.89}, {"element": "C", "height_ang": 2.2, "stacking": "cubic", "neighbours_ang": "4 Si at 1.886", "bader_charge_e": -2.89}, {"element": "Si", "height_ang": 2.83, "stacking": "hexagonal", "neighbours_ang": "3 C at 1.885, 1 C at 1.895", "bader_charge_e": 2.89}, {"element": "C", "height_ang": 4.72, "stacking": "hexagonal", "neighbours_ang": "3 Si at 1.883, 1 Si at 1.895", "bader_charge_e": -2.89}, {"element": "Si", "height_ang": 5.35, "stacking": "cubic", "neighbours_ang": "3 C at 1.883, 1 C at 1.889", "bader_charge_e": 2.9}]}, "perfect_crystal_r2SCAN": {"space_group": "P6_3mc (186)", "unstrained_cell_to_which_the_indices_refer": {"a_ang": 3.078, "b_ang": 3.078, "c_ang": 10.076, "alpha": 90.0, "beta": 90.0, "gamma": 120.0}, "bulk_modulus_at_fixed_shape_and_sites_GPa": 227, "unstrained_gap_eV": 2.61, "atoms": [{"element": "C", "neighbours_ang": "3 Si at 1.883, 1 Si at 1.895", "bader_charge_e": -2.89}, {"element": "Si", "neighbours_ang": "3 C at 1.883, 1 C at 1.889", "bader_charge_e": 2.9}, {"element": "C", "neighbours_ang": "4 Si at 1.887", "bader_charge_e": -2.89}, {"element": "Si", "neighbours_ang": "3 C at 1.886, 1 C at 1.895", "bader_charge_e": 2.89}]}, "structure_r2SCAN": {"space_group": "R3m (160)", "cell_ang": [[3.078, 0.0, 0.0], [1.539, 2.665, 0.0], [-1.539, 0.888, 52.898]], "atoms_ang": ["Si 0.000 0.000 0.002", "C 1.539 2.665 1.890", "Si 3.078 1.777 2.521", "C 3.078 1.777 4.416", "Si 1.539 2.665 5.040", "C 1.539 2.665 6.929", "Si 1.539 0.888 7.560", "C 1.539 0.888 9.454", "Si 1.539 2.665 10.078", "C 1.539 2.665 11.967", "Si 3.078 1.777 12.598", "C 3.078 1.777 14.493", "Si 1.539 2.665 15.116", "C 1.539 2.665 17.005", "Si 1.539 0.888 17.636", "C 1.539 0.888 19.531", "Si 1.539 2.665 20.155", "C 1.539 2.665 22.043", "Si 3.078 1.777 22.674", "C 3.078 1.777 24.569", "Si 1.539 2.665 25.193", "C 1.539 2.665 27.082", "Si 1.539 0.888 27.708", "C 1.539 0.888 29.597", "Si 0.000 1.777 30.228", "C 0.000 1.777 32.123", "Si 1.539 0.888 32.746", "C 1.539 0.888 34.635", "Si 1.539 2.665 35.266", "C 1.539 2.665 37.161", "Si 1.539 0.888 37.785", "C 1.539 0.888 39.673", "Si 0.000 1.777 40.304", "C 0.000 1.777 42.199", "Si 1.539 0.888 42.823", "C 1.539 0.888 44.711", "Si 1.539 2.665 45.343", "C 1.539 2.665 47.237", "Si 1.539 0.888 47.861", "C 1.539 0.888 49.750", "Si 0.000 1.777 50.381", "C 0.000 1.777 52.275"]}, "run_times": ["r²SCAN relaxation of the perfect crystal, in the DFT code (8 atoms): 12 s on 8 vCPUs (AMD EPYC).", "r²SCAN relaxation of a fault, with single points of it and of the perfect crystal, in the DFT code (42 atoms): 97 s on 16 vCPUs (AMD EPYC).", "HSE06 single points on r²SCAN's structures, in the DFT code (40 atoms): 17 s on one H200.", "PBEsol search for the perfect crystal's volume, in the DFT code (8 atoms): 4 s on 8 vCPUs (AMD EPYC).", "PBEsol single points on r²SCAN's structures, in the DFT code (42 atoms): 40 s on 16 vCPUs (AMD EPYC).", "LDA search for the perfect crystal's volume, in the DFT code (8 atoms): 5 s on 8 vCPUs (AMD EPYC).", "LDA single points on r²SCAN's structures, in the DFT code (42 atoms): 40 s on 16 vCPUs (AMD EPYC).", "TASK single points on r²SCAN's structures, in the DFT code (42 atoms): 81 s on 16 vCPUs (AMD EPYC)."]}